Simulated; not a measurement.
{"formula": "Ti5Se8", "space_group": "C2/m", "property": "Bader charges", "method": {"name": "r²SCAN, with Bader's analysis of the density", "program": "our DFT code", "known_error": "In our tests on over 100 crystals, our DFT code's and VASP's mean charges of an element differed by 0.01 e in the median, and by about 0.3 e at most, in perchlorates, where our DFT code's match a calculation with all the electrons."}, "notes": ["Sites are numbered by element in the order of the structure's list, and are given only where an element's atoms differ by 0.05 e or more.", "A Bader charge is not an oxidation state: in a salt it's usually smaller, and in an alloy it also counts how the atoms share the space.", "Our own script averages the atoms' charges, and gives any maximum of the density on a bond between two like atoms of a non-metal or metalloid to those atoms.", "Electrons between the atoms, as in an electride, count as an atom's unless the density has a maximum there.", "The remaining notes are on the crystal's structure and ground state.", "Without a U, r²SCAN can turn an insulating sulfide or selenide with moments into a metal, as r²SCAN did GaV₄S₈ in our tests, though most such metals had no gap in HSE06 either.", "r²SCAN can give a metal moments that are too large, or that the real one lacks, and can choose the wrong order."], "structure": {"cell": {"a": 11.985, "b": 7.278, "c": 8.583, "beta": 133.26}, "sites": [["Ti", "2a", 0, 0, 0], ["Ti", "4h", 0, 0.2788, 0.5], ["Ti", "4i", 0.2522, 0, 0.0124], ["Se", "4i", 0.035, 0, 0.3329], ["Se", "4i", 0.4571, 0, 0.6769], ["Se", "8j", 0.2079, 0.2511, 0.1724]], "relaxed_in": "r²SCAN", "starting_structure": "a calculated one, made by putting other elements into a structure from the Materials Project or the Crystallography Open Database and relaxing it with the learned potential PET-OMat"}, "values": {"mean_charges_e": {"Ti": 1.6, "Se": -1.0}, "charges_of_unlike_sites_e": {"Ti1": 1.56, "Ti2": 1.62, "Ti3": 1.61, "Se1": -1.02, "Se2": -0.94, "Se3": -1.02}, "mean_basin_volumes_Å3": {"Ti": 10.1, "Se": 27.8}}, "ground_state": {"method": "r²SCAN", "program": "our DFT code", "energy_above_hull_meV_per_atom": 0, "magnetic_order": "antiferromagnetic"}, "run_times": {"this_property": ["Our DFT code, r²SCAN single point with Bader charges (26 atoms, 180 k-points, spin-polarised): 3.5 min on 16 vCPUs (AMD EPYC)."]}}